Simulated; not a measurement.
{"formula": "Mg0.625Ni0.375S", "space_group": "Fm-3m", "property": "random alloy", "of": {"alloy": "Mg1-xNixS", "x": 0.375}, "method": {"name": "r²SCAN on a special quasirandom cell of 64 atoms, at 0 K and without the entropy of mixing; the gap is HSE06's without spin–orbit coupling, from that cell's highest filled level to its lowest empty one", "program": "The DFT code, and icet 4.0 for the arrangement", "known_error": "In our tests on 44 magnetic insulators of 3d metals, HSE06 missed the measured gap, mostly an edge of absorption, by 0.7 eV on average, and was usually too wide."}, "notes": ["The gap is that of one small arrangement, whose outermost levels may lie on a few atoms, so it can differ in a larger cell.", "The cell's spins were started in the antiferromagnetic order that was found for NiS. No other start was tried, so a lower state may exist, and a real alloy's spins may be disordered. The mixing energy is taken from each end member's own lowest state, which for MgS has no moments.", "Without a U, r²SCAN's gap in a compound with moments on an open d shell can be several times too narrow, or missing.", "HSE06 can hold up the moments of an open d shell, and open a false gap in a compound that is really a metal, or make a real gap far too wide.", "r²SCAN can choose the wrong magnetic order for an end member, or give one to a crystal that really has none.", "The distances are means over each shared site's 6 nearest atoms."], "caution": "Some of these results are doubtful; see the notes after them.", "values": {"band_gap_eV": 2.44, "mixing_energy_meV_per_atom": 48.3, "interaction_parameter_eV_per_shared_site": 0.412, "formation_energy_eV_per_atom": -1.168, "net_spin_moment_μB_per_atom": 0.0, "mean_sizes_of_spin_moments_in_atomic_spheres_μB": {"Ni": 1.42}, "density_g_per_cm3": 3.52, "volume_Å3_per_atom": 16.35, "volume_above_vegards_law_percent": 0.9, "mean_nearest_neighbour_distances_Å": {"Mg–S": 2.57, "Ni–S": 2.48}}, "structure": {"cell": {"a": 5.076}, "sites": [[{"Mg": 0.625, "Ni": 0.375}, "4a", 0, 0, 0], ["S", "4b", 0.5, 0.5, 0.5]], "relaxed_in": "r²SCAN", "starting_structure": "one between the relaxed MgS and NiS, both begun in the structure of MgS, which is a measured one from the Crystallography Open Database"}, "ground_state": {"method": "r²SCAN", "program": "dft", "energy_above_hull_meV_per_atom": 62}, "notes_on_the_results": {"notes": ["By a learned potential, NiS would distort in this structure and gain 1 meV per atom. Its energy and volume leave that out, while the alloy's cell was free to distort, so the mixing energy may be too low, and the departure from Vegard's law may be the distortion's.", "Among measured and predicted phases the hull is of MgS (Fm-3m) and NiS (P6_3/mmc), and lies 14 meV per atom below the end members in this structure, from which the mixing energy is taken.", "The search for the arrangement kept half of the Ni atoms on the sites of each direction of spin, as a random alloy has them on average.", "The structure is the supercell's average, in MgS's symmetry, and the atoms lie up to 0.15 Å from its sites. A learned potential took the relaxation's first steps, and DFT finished it.", "The formation energy is relative to hcp Mg, ferromagnetic fcc Ni and orthorhombic S₈."]}, "run_times": {"this_property": ["r²SCAN single point, 2 runs (2 atoms): 4 s (6×6×6 k-mesh, spin-polarised) and 5 s (1,024 k-points) on 4 vCPUs (Intel Xeon).", "r²SCAN single point (64 atoms, 100 k-points, spin-polarised): 11 min on 16 vCPUs (Intel Xeon).", "r²SCAN relaxation (2 atoms, 6×6×6 k-mesh, 4 steps): 3 s on 4 vCPUs (Intel Xeon).", "r²SCAN relaxation (64 atoms, 45 k-points, spin-polarised, 5 steps): 15 min on 16 vCPUs (Intel Xeon).", "r²SCAN single point with band energies, 3 runs (2 atoms, 6×6×6 k-mesh): from 3 s (bands at 18 k-points) to 4 s (bands at 68 k-points) on 4 vCPUs (Intel Xeon), summing to 10 s.", "r²SCAN single point with band energies, 2 runs (64 atoms, 100 k-points, spin-polarised): 5.5 min (bands at 21 k-points) and 6.6 min (bands at 37 k-points) on 16 vCPUs (Intel Xeon).", "The learned potential PET-OMat, first guess at the structure, which DFT may not use (2 atoms): 7 s on 4 vCPUs (AMD EPYC).", "r²SCAN single point, 12 runs: from 4 s (2 atoms, 13×13×13 k-mesh, light settings) to 14 s (4 atoms, 1,372 k-points, spin-polarised, light settings) on 4 vCPUs (AMD EPYC), summing to 87 s.", "r²SCAN relaxation, 8 runs (spin-polarised): from 11 s (2 atoms, 15×15×15 k-mesh, 5 steps) to 21 s (2 atoms, 20×20×20 k-mesh, 5 steps) on 4 vCPUs (AMD EPYC), summing to 2.0 min.", "r²SCAN relaxation (4 atoms, 4,000 k-points, spin-polarised, 4 steps): 14 s on 16 vCPUs (AMD EPYC).", "r²SCAN single point with band energies, 2 runs (4 atoms, 4,000 k-points, spin-polarised): 6 s (bands at 34 k-points) and 11 s (bands at 396 k-points) on 16 vCPUs (AMD EPYC).", "The learned potential PET-OMat, relaxations of the shaken end members, with the choice of their supercell (64 atoms): 1.9 min on 4 vCPUs (AMD EPYC).", "icet and the learned potential PET-OMat, search for a special quasirandom structure, and its relaxation to start DFT from, 2 runs (64 atoms): 42 to 56 s each on 4 vCPUs (AMD EPYC).", "HSE06 single point with band energies (64 atoms, 8 k-points, bands at 2 k-points, spin-polarised): 4.3 min on 32 vCPUs (Intel Xeon).", "Together these used 13 vCPU-hours.", "Its runs, timed or not, include those on its pure end members."]}}